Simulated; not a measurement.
{"formula": "LaZn3Si2", "space_group": "C2/m", "property": "electric field gradients and quadrupole couplings", "method": {"name": "r²SCAN", "program": "dft", "known_error": "In our tests on 74 crystals, 83 quadrupole couplings of various elements lay typically 10% from the measured ones, and within 25% four times in five, though small ones can be far off."}, "notes": ["The gradients are for atoms at rest. Vzz is the tensor's principal value of largest size. A coupling is the size of eQVzz/h, for the isotope's tabulated quadrupole moment Q (Stone, IAEA, INDC(NDS)-0833, 2021). A site's number counts its element's sites in the structure's order."], "caution": "Some of these results are doubtful; see the notes after them.", "structure": {"cell": {"a": 15.64, "b": 4.187, "c": 7.388, "beta": 113.79}, "sites": [["La", "4i", 0.1501, 0, 0.0771], ["Zn", "4i", 0.0355, 0, 0.3713], ["Zn", "4i", 0.3249, 0, 0.5615], ["Zn", "4i", 0.3749, 0, 0.2559], ["Si", "4i", 0.192, 0, 0.6674], ["Si", "4i", 0.4878, 0, 0.8312]], "relaxed_in": "r²SCAN", "starting_structure": "a calculated one from the Alexandria database"}, "values": {"sites": {"La": {"Vzz_1e21_V_per_m2": 3.64, "asymmetry": 0.79, "Vzz_axis": "at 44° to its shortest bond (to Zn)", "isotope": "139La", "quadrupole_coupling_size_MHz": 18.1, "highest_NQR_line_MHz": 3.63}, "Zn1": {"Vzz_1e21_V_per_m2": -2.11, "asymmetry": 0.11, "isotope": "67Zn", "quadrupole_coupling_size_MHz": 6.24, "highest_NQR_line_MHz": 1.87}, "Zn2": {"Vzz_1e21_V_per_m2": 2.01, "asymmetry": 0.95, "isotope": "67Zn", "quadrupole_coupling_size_MHz": 5.93, "highest_NQR_line_MHz": 1.58}, "Zn3": {"Vzz_1e21_V_per_m2": 4.28, "asymmetry": 0.69, "isotope": "67Zn", "quadrupole_coupling_size_MHz": 12.6, "highest_NQR_line_MHz": 3.51}, "Si1": {"Vzz_1e21_V_per_m2": -0.51, "asymmetry": 0.86}, "Si2": {"Vzz_1e21_V_per_m2": 1.81, "asymmetry": 0.66}}}, "ground_state": {"method": "r²SCAN", "program": "dft", "energy_above_hull_meV_per_atom": 116, "magnetic_order": "none"}, "notes_on_the_results": {"notes": ["At Zn1, Zn2, Zn3, Si1 and Si2, a coarser mesh of k-points may change the gradient by up to a quarter, or by 0.04 × 10²¹ V/m² where it is small.", "Where the asymmetry is near 1, Vzz's sign and axis say little."]}, "run_times": {"this_property": ["r²SCAN single point with electric field gradients, 2 runs (12 atoms): 21 s (972 k-points) and 25 s (432 k-points) on 16 vCPUs (Intel Xeon)."]}}